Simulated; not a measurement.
{"formula": "Fe2OsCl8", "space_group": "P1", "property": "Mössbauer parameters", "of": {"nucleus": "189Os"}, "method": {"name": "r²SCAN+rVV10", "program": "dft", "known_error": "In our tests its isomer shifts missed 5 measured ones by 0.18 mm/s on average, of a range of 5.3."}, "notes": ["The parameters are for atoms at rest. They are calculated with harder PAW data than usual. Velocities are for the γ ray of 36.2 keV. They are calculated without the U, on the structure and in the magnetic order that r²SCAN+U+rVV10 gave. The coupling is eQVzz, for the ground level's tabulated quadrupole moment Q of +860 mb (Stone, IAEA, INDC(NDS)-0833, 2021).", "The hyperfine field rests on the calculated magnetic order, leaves out its orbital and dipolar parts, which can be as large, and isn't given as a value. It has hardly been tested at this nucleus, and may be several times off.", "The isomer shift is against a source of ¹⁸⁹Ir, from the density at the nucleus by a straight line that is fitted to the measured shifts of 5 sites. So few sites, none of them in an alloy, make the known error itself unsure, and three of them are complex ions, which we calculated in salts of our own choice. We haven't compared this nucleus's calculated couplings with measured ones.", "Spin–orbit coupling is left out, which can move the gradients at and beside Os. In our tests it moved some heavy elements' by next to nothing, and Bi's in Bi₂Se₃ by over half.", "The gradients are those of the magnetic state, whose order, uneven filling of the orbitals or slight distortion can give a site a gradient or an asymmetry that the structure's symmetry forbids.", "The gradient at Os depends on how its open d shell is filled, which spin–orbit coupling, left out here, can change. In our tests on four salts of Fe with nearly degenerate d orbitals, the splittings were mostly 1.6 to 3 times too large.", "The remaining notes are on the crystal's structure and ground state.", "The crystal's structure is within 0.1 Å of space group P-1.", "The magnetic orders were compared without spin–orbit coupling, which is strong on Os, and can change which is lowest.", "r²SCAN+U+rVV10 can choose the wrong magnetic order, or give one to a crystal that really has none."], "caution": "Some of these results are doubtful; see the notes after them.", "structure": {"cell": {"a": 6.155, "b": 6.726, "c": 6.836, "alpha": 116.51, "beta": 91.08, "gamma": 90.46}, "sites": [["Fe", "1a", 0, 0, 0], ["Fe", "1a", 0.0266, 0.5494, 0.5495], ["Os", "1a", 0.512, 0.2765, 0.2741], ["Cl", "1a", 0.1513, 0.6387, 0.903], ["Cl", "1a", 0.1939, 0.159, 0.3855], ["Cl", "1a", 0.3489, 0.6247, 0.3908], ["Cl", "1a", 0.3546, 0.1604, 0.9316], ["Cl", "1a", 0.6688, 0.3923, 0.6162], ["Cl", "1a", 0.6754, 0.9283, 0.1583], ["Cl", "1a", 0.8281, 0.3947, 0.1632], ["Cl", "1a", 0.8728, 0.9093, 0.6467]], "relaxed_in": "r²SCAN+U+rVV10 (U = 2.5 eV on Fe)", "starting_structure": "a calculated one from the Alexandria database"}, "values": {"sites": {"Os": {"isomer_shift_mm_per_s": 1.39, "contact_hyperfine_field_T": null}}}, "ground_state": {"method": "r²SCAN+U+rVV10", "program": "dft", "energy_above_hull_meV_per_atom": 26, "magnetic_order": "ferrimagnetic", "kind_of_order_is_decided_in_this_method": false}, "notes_on_the_results": {"notes": ["At Os the calculation gives a contact hyperfine field of −39.0 T, counted as positive along the crystal's net spin moment.", "By Löwdin's projections, Os's d orbitals hold 6.57 electrons, and dxy + dx²−y² − (dxz + dyz)/2 − dz² is −0.47, with z along the axis of Vzz. These counts move charge from anions to cations, so they compare only between sites with like neighbours, and to about 0.03 electron. A positive imbalance makes Vzz more positive, but uneven p orbitals, which aren't counted, often outweigh it.", "By the DFT code in r²SCAN+rVV10 the crystal is a metal, with moments of up to 3.66 μB, so these values are of another state than the DFT code's in r²SCAN+U+rVV10.", "The remaining notes are on the crystal's structure and ground state.", "The crystal's relaxation began in space group C2/m with 11 atoms in the primitive cell, and didn't keep that symmetry.", "The magnetic order is undecided, since the order that was lowest in rougher runs has no final run on this structure.", "The pattern of the opposed spins is in doubt, since the order that was lowest in rougher runs seems to lack a change of structure by which the ground state gained.", "The electrons with a U may settle in several states, and this is the lowest that a search found in this cell.", "The crystal has moments on Os, which has no U, and in our tests on such compounds the gap in r²SCAN+U+rVV10 was typically a third of HSE06's."]}, "run_times": {"this_property": ["r²SCAN+rVV10 single point, 3 runs (22 atoms, spin-polarised): from 3.9 min (24 k-points) to 20 min (180 k-points) on 16 vCPUs (Intel Xeon), summing to 35 min.", "r²SCAN+rVV10 single point with electric field gradients (22 atoms, 392 k-points, spin-polarised, 800 eV cutoff): 31 min on 32 vCPUs (Intel Xeon).", "r²SCAN+rVV10 single point with electric field gradients (22 atoms, 180 k-points, spin-polarised, 800 eV cutoff): 33 min on 16 vCPUs (Intel Xeon).", "Together these used 35 vCPU-hours."]}}